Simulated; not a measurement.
{"material": "amorphous Si₀.₉Ba₀.₁O₁.₉ on 4H-SiC", "family": "amorphous insulators on GaN and silicon carbide", "design": {"channel": "4H-SiC", "host": "Si", "guest": "Ba", "share": 0.1, "nitrogen": 0}, "what": "one cell of amorphous Si₀.₉Ba₀.₁O₁.₉", "formula": "Ba4O74Si35", "method": "Quenched from the melt with the learned potential PET-MAD, which also gave the vibrations, and relaxed with its cell in r²SCAN (our DFT code). The gap with vibrations is from one snapshot, so its difference from the gap at rest is noisy. A gap is at Γ. It passes over one filled level for every 20 anions, and up to as many empty ones that are spread over fewer than ten atoms. The optical permittivity is from r²SCAN in VASP.", "check_against_measurements": {"summary": "Barriers for holes were compared with 18 photoemission values from three groups, mostly of simple oxides on GaN. A change of insulator within one group's values was 0.63 eV off, against 1.03 eV for predicting no change, but among the metal oxides alone it was hardly better than predicting no change. Barriers for electrons failed the same check (1.6 eV off, no better than no change), and oxynitrides, the interface's own dipole and the other properties are unchecked.", "properties": {"barrier for holes": {"bar": "missed, with an error in a change of 0.63 eV, where 0.5 was allowed and predicting no change gives 1.03", "least_change_taken_as_resolved": "0.65 eV"}}, "failed": {"barrier for electrons": "an error in a change of 1.63 eV, against a bar of 0.50 and 1.60 for predicting no change"}}, "known_limit": "Against 12 measured cases on GaN and SiC, ten of this method's conduction edges were within about 0.8 eV, as often high as low. MgO's was about 3 eV too low, and that of an oxide of Al and Ti 1.5 eV too high. So a change in the barrier for electrons between insulators was no better than predicting none.", "caveats": ["By our own rule, a cell is partly crystallised if its cations' strongest Bragg peak is over half a perfect crystal's. Glassy ones have 0.15 to 0.4 of it, and some lie between.", "The hybrid's gaps of these glasses can miss those of real films by about 2 eV either way. Silica's is 9.9 eV against a measured 8.9 (Afanas'ev and Stesmans, 2000), and MgO's barriers on GaN are 2.3 eV for holes and 0.1 for electrons, against a measured 1.2 and 2.8 (Supardan and colleagues, 2019)."], "quench_ps": 13.8, "partly_crystallised": false, "density_g_cm3": 2.514, "optical_permittivity_zz": 2.192, "gap_ev": {"r2scan": 4.566, "hse06": 5.546, "dielectric_dependent_pbe0": 8.275, "dielectric_dependent_pbe0_with_vibrations": 8.024}, "cations": {"Ba": {"anions_around": 5.25, "median_bond_angstrom": 2.696}, "Si": {"anions_around": 4.0, "median_bond_angstrom": 1.621}}, "largest_force_left_ev_angstrom": 0.049, "structure_from_learned_potential": {"lattice_angstrom": [[12.167, 0.0, 0.0], [0.0, 12.167, 0.0], [0.0, 0.0, 12.167]], "sites_fractional": [["O", 0.2427, 0.7165, 0.1002], ["O", 0.6728, 0.2661, 0.1826], ["O", 0.9614, 0.4594, 0.3232], ["Si", 0.8332, 0.9846, 0.7718], ["Si", 0.2879, 0.77, 0.4778], ["O", 0.9543, 0.7717, 0.5706], ["O", 0.2399, 0.3759, 0.8738], ["Si", 0.2226, 0.8585, 0.7204], ["Si", 0.3681, 0.687, 0.8088], ["O", 0.1343, 0.2364, 0.0134], ["Si", 0.3144, 0.1508, 0.5214], ["O", 0.1745, 0.0285, 0.9908], ["O", 0.0911, 0.871, 0.7113], ["Si", 0.7965, 0.2324, 0.154], ["Si", 0.4573, 0.9444, 0.4986], ["Si", 0.8027, 0.3306, 0.5975], ["Si", 0.9361, 0.3713, 0.8161], ["O", 0.5046, 0.599, 0.334], ["Si", 0.7212, 0.6492, 0.7283], ["O", 0.687, 0.3933, 0.5952], ["O", 0.0512, 0.3088, 0.8168], ["O", 0.6267, 0.5566, 0.7151], ["Si", 0.4002, 0.3615, 0.1584], ["Si", 0.4349, 0.2059, 0.961], ["O", 0.6505, 0.6189, 0.174], ["O", 0.7919, 0.1663, 0.037], ["O", 0.3324, 0.1758, 0.3896], ["Ba", 0.7102, 0.7356, 0.3507], ["O", 0.338, 0.5577, 0.7983], ["O", 0.3537, 0.649, 0.4934], ["O", 0.755, 0.6684, 0.8563], ["O", 0.3166, 0.5338, 0.0072], ["O", 0.8813, 0.3713, 0.6969], ["O", 0.3694, 0.0879, 0.9512], ["O", 0.1868, 0.7458, 0.4038], ["Si", 0.5646, 0.1914, 0.1608], ["Si", 0.9494, 0.6431, 0.6076], ["O", 0.8732, 0.0874, 0.8503], ["O", 0.21, 0.1656, 0.8257], ["O", 0.5058, 0.451, 0.1586], ["O", 0.9418, 0.4977, 0.8587], ["O", 0.3804, 0.039, 0.5471], ["Si", 0.256, 0.0557, 0.8871], ["O", 0.0205, 0.1178, 0.3793], ["O", 0.0436, 0.0886, 0.1552], ["O", 0.1406, 0.569, 0.8883], ["O", 0.2548, 0.753, 0.793], ["O", 0.3989, 0.0078, 0.2575], ["Si", 0.3438, 0.6604, 0.047], ["Si", 0.2984, 0.0873, 0.2916], ["O", 0.695, 0.2016, 0.8306], ["O", 0.827, 0.6205, 0.6563], ["O", 0.5129, 0.5018, 0.5277], ["O", 0.4607, 0.2517, 0.2153], ["O", 0.8605, 0.1579, 0.243], ["O", 0.2033, 0.0125, 0.3517], ["O", 0.9702, 0.5574, 0.5101], ["Ba", 0.8158, 0.5405, 0.059], ["Si", 0.9935, 0.1596, 0.257], ["O", 0.7134, 0.0201, 0.7229], ["Ba", 0.5928, 0.8077, 0.0437], ["O", 0.5586, 0.7062, 0.517], ["O", 0.8272, 0.875, 0.8467], ["Si", 0.1157, 0.0515, 0.4447], ["O", 0.7724, 0.2022, 0.6217], ["O", 0.5495, 0.9874, 0.4119], ["O", 0.6695, 0.7655, 0.6881], ["O", 0.4988, 0.3812, 0.6978], ["O", 0.5596, 0.1715, 0.664], ["O", 0.9094, 0.9637, 0.6663], ["O", 0.86, 0.3503, 0.153], ["Si", 0.8427, 0.7602, 0.9123], ["Si", 0.1584, 0.2721, 0.8862], ["Si", 0.4607, 0.2547, 0.7021], ["Si", 0.9787, 0.3955, 0.2068], ["O", 0.7815, 0.5571, 0.4022], ["O", 0.1822, 0.128, 0.5338], ["Si", 0.529, 0.5746, 0.201], ["Si", 0.0048, 0.8889, 0.6119], ["O", 0.2678, 0.8322, 0.5987], ["Si", 0.4763, 0.611, 0.4636], ["O", 0.8643, 0.3632, 0.4855], ["Si", 0.1522, 0.1224, 0.0852], ["O", 0.547, 0.1742, 0.0277], ["O", 0.2487, 0.1372, 0.1774], ["O", 0.2692, 0.9632, 0.7919], ["Si", 0.6825, 0.1491, 0.7067], ["Si", 0.581, 0.4602, 0.6332], ["O", 0.0426, 0.2827, 0.2385], ["Si", 0.804, 0.1881, 0.9072], ["O", 0.9643, 0.7056, 0.8947], ["O", 0.4481, 0.6575, 0.1323], ["O", 0.2998, 0.4147, 0.2178], ["O", 0.4088, 0.7147, 0.9349], ["O", 0.5954, 0.0742, 0.2143], ["O", 0.0183, 0.4871, 0.1244], ["O", 0.3887, 0.8503, 0.4341], ["Si", 0.5281, 0.9783, 0.2786], ["O", 0.36, 0.2365, 0.6144], ["O", 0.521, 0.8973, 0.6062], ["O", 0.4606, 0.7227, 0.7209], ["Si", 0.0253, 0.6019, 0.8367], ["Si", 0.2576, 0.5046, 0.8924], ["Ba", 0.1799, 0.5887, 0.2556], ["O", 0.8049, 0.7641, 0.0363], ["O", 0.0368, 0.622, 0.706], ["O", 0.0566, 0.952, 0.5087], ["Si", 0.8858, 0.4858, 0.4298], ["O", 0.3833, 0.3073, 0.0313], ["O", 0.4429, 0.2372, 0.8319], ["O", 0.8594, 0.3097, 0.905], ["O", 0.5733, 0.8639, 0.2348], ["Si", 0.5484, 0.7726, 0.6347]]}, "structure_after_r2scan": {"lattice_angstrom": [[12.845, -0.005, -0.401], [-0.005, 12.094, -0.383], [-0.401, -0.383, 11.575]], "sites_fractional": [["O", 0.2524, 0.7425, 0.1142], ["O", 0.6847, 0.2531, 0.2086], ["O", 0.9844, 0.4463, 0.3401], ["Si", 0.8452, 0.9825, 0.763], ["Si", 0.2912, 0.7576, 0.4627], ["O", 0.9482, 0.7786, 0.5496], ["O", 0.2233, 0.3817, 0.8827], ["Si", 0.2226, 0.8517, 0.7116], ["Si", 0.3539, 0.6819, 0.813], ["O", 0.1333, 0.2321, 0.0081], ["Si", 0.3156, 0.1478, 0.5278], ["O", 0.1787, 0.0253, 0.9692], ["O", 0.098, 0.8646, 0.6981], ["Si", 0.7972, 0.233, 0.1606], ["Si", 0.4439, 0.9382, 0.5159], ["Si", 0.793, 0.3287, 0.5755], ["Si", 0.9361, 0.369, 0.8117], ["O", 0.5296, 0.5952, 0.3411], ["Si", 0.7141, 0.662, 0.732], ["O", 0.6852, 0.3963, 0.5756], ["O", 0.0457, 0.305, 0.8055], ["O", 0.638, 0.5557, 0.7171], ["Si", 0.4191, 0.3687, 0.1653], ["Si", 0.4429, 0.1995, 0.9665], ["O", 0.643, 0.6348, 0.1679], ["O", 0.7778, 0.1787, 0.0294], ["O", 0.3347, 0.1666, 0.3925], ["Ba", 0.702, 0.7376, 0.3753], ["O", 0.3155, 0.5539, 0.799], ["O", 0.3584, 0.6382, 0.4694], ["O", 0.7795, 0.6649, 0.8547], ["O", 0.2987, 0.549, 0.0187], ["O", 0.8726, 0.3632, 0.6869], ["O", 0.3668, 0.0915, 0.9457], ["O", 0.1898, 0.7353, 0.3854], ["Si", 0.5717, 0.1923, 0.1859], ["Si", 0.9193, 0.6643, 0.6081], ["O", 0.8769, 0.0873, 0.854], ["O", 0.2101, 0.1701, 0.8131], ["O", 0.5167, 0.4561, 0.1467], ["O", 0.9431, 0.4974, 0.8601], ["O", 0.3653, 0.0307, 0.5604], ["Si", 0.2574, 0.0606, 0.8731], ["O", 0.0353, 0.1141, 0.3659], ["O", 0.0479, 0.0776, 0.1331], ["O", 0.1293, 0.5793, 0.8834], ["O", 0.2508, 0.7554, 0.797], ["O", 0.3978, 0.9987, 0.2554], ["Si", 0.3416, 0.676, 0.0607], ["Si", 0.2978, 0.0728, 0.2886], ["O", 0.7115, 0.2065, 0.8089], ["O", 0.7927, 0.6718, 0.628], ["O", 0.5049, 0.4949, 0.5337], ["O", 0.4814, 0.2698, 0.2348], ["O", 0.8732, 0.1493, 0.2297], ["O", 0.2079, 0.0014, 0.3466], ["O", 0.9369, 0.5557, 0.5273], ["Ba", 0.8209, 0.5628, 0.0953], ["Si", 0.9998, 0.1513, 0.2392], ["O", 0.7321, 0.0152, 0.6982], ["Ba", 0.5912, 0.8092, 0.0458], ["O", 0.552, 0.7022, 0.5371], ["O", 0.8461, 0.8697, 0.8331], ["Si", 0.1244, 0.0483, 0.4377], ["O", 0.7609, 0.1989, 0.5872], ["O", 0.5326, 0.9871, 0.4398], ["O", 0.6383, 0.7703, 0.7386], ["O", 0.5279, 0.3701, 0.7063], ["O", 0.5672, 0.1571, 0.6505], ["O", 0.9252, 0.9705, 0.6617], ["O", 0.8569, 0.3524, 0.1672], ["Si", 0.8485, 0.7702, 0.9236], ["Si", 0.1518, 0.2724, 0.8793], ["Si", 0.4821, 0.2455, 0.7032], ["Si", 0.9804, 0.3893, 0.2086], ["O", 0.8066, 0.5575, 0.3402], ["O", 0.1893, 0.1324, 0.5337], ["Si", 0.534, 0.5816, 0.1982], ["Si", 0.0101, 0.8924, 0.5993], ["O", 0.2711, 0.8138, 0.5925], ["Si", 0.4783, 0.6038, 0.4651], ["O", 0.844, 0.3649, 0.4602], ["Si", 0.1519, 0.1159, 0.073], ["O", 0.5452, 0.1626, 0.0462], ["O", 0.2463, 0.1273, 0.174], ["O", 0.2728, 0.9653, 0.773], ["Si", 0.6911, 0.1422, 0.6811], ["Si", 0.5875, 0.4538, 0.6323], ["O", 0.043, 0.2745, 0.2219], ["Si", 0.8104, 0.1937, 0.9008], ["O", 0.9626, 0.7072, 0.9414], ["O", 0.4449, 0.6632, 0.148], ["O", 0.3294, 0.4277, 0.2287], ["O", 0.4023, 0.7152, 0.9445], ["O", 0.5854, 0.0798, 0.2511], ["O", 0.0129, 0.4792, 0.1254], ["O", 0.386, 0.8414, 0.4325], ["Si", 0.5207, 0.9783, 0.2974], ["O", 0.3742, 0.2374, 0.6203], ["O", 0.4986, 0.893, 0.6347], ["O", 0.4426, 0.7052, 0.7254], ["Si", 0.0101, 0.6109, 0.8542], ["Si", 0.2391, 0.5125, 0.8955], ["Ba", 0.1867, 0.5765, 0.2353], ["O", 0.795, 0.7916, 0.0413], ["O", 0.9901, 0.6556, 0.7262], ["O", 0.0623, 0.9538, 0.4986], ["Si", 0.8854, 0.4832, 0.4135], ["O", 0.3922, 0.3047, 0.0345], ["O", 0.4687, 0.2253, 0.8366], ["O", 0.8733, 0.3095, 0.9071], ["O", 0.5739, 0.8664, 0.2516], ["Si", 0.5291, 0.7691, 0.6603]]}, "run_times": ["r²SCAN and HSE06 on the channel's crystal in our DFT code (8 atoms): 8 s on 16 vCPUs (Intel Xeon).", "melt, quench and vibrations of the glass with PET-MAD, 6 runs (113 atoms): 2,093 to 2,197 s each on 4 vCPUs (AMD EPYC).", "r²SCAN relaxation of the glass in our DFT code, 6 runs (113 atoms): 228 to 357 s each on 16 vCPUs (AMD EPYC, Intel Xeon).", "levels of the glass in our DFT code, once with HSE06 and twice with dielectric-dependent PBE0, 6 runs (113 atoms): 229 to 503 s each on 16 vCPUs (AMD EPYC, Intel Xeon).", "melt and quench of the insulator on the channel with PET-MAD, 10 runs (287 atoms): 700 to 5,873 s each on 16 vCPUs (AMD EPYC, Intel Xeon).", "r²SCAN relaxation of the stack in our DFT code, 10 runs (383 atoms): 205 to 491 s each on 16 vCPUs (Intel Xeon)."]}